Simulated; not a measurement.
{"material": "amorphous Si₀.₈Ti₀.₂O₁.₇₁N₀.₁₉ on 4H-SiC", "family": "amorphous insulators on GaN and silicon carbide", "design": {"channel": "4H-SiC", "host": "Si", "guest": "Ti", "share": 0.2, "nitrogen": 0.1}, "what": "one cell of amorphous Si₀.₈Ti₀.₂O₁.₇₁N₀.₁₉", "formula": "Ti8N8O68Si32", "method": "Quenched from the melt with the learned potential PET-MAD, which also gave the vibrations, and relaxed with its cell in r²SCAN (our DFT code). The gap with vibrations is from one snapshot, so its difference from the gap at rest is noisy. A gap is at Γ. It passes over one filled level for every 20 anions, and up to as many empty ones that are spread over fewer than ten atoms. The optical permittivity is from r²SCAN in VASP.", "check_against_measurements": {"summary": "Barriers for holes were compared with 18 photoemission values from three groups, mostly of simple oxides on GaN. A change of insulator within one group's values was 0.63 eV off, against 1.03 eV for predicting no change, but among the metal oxides alone it was hardly better than predicting no change. Barriers for electrons failed the same check (1.6 eV off, no better than no change), and oxynitrides, the interface's own dipole and the other properties are unchecked.", "properties": {"barrier for holes": {"bar": "missed, with an error in a change of 0.63 eV, where 0.5 was allowed and predicting no change gives 1.03", "least_change_taken_as_resolved": "0.65 eV"}}, "failed": {"barrier for electrons": "an error in a change of 1.63 eV, against a bar of 0.50 and 1.60 for predicting no change"}}, "known_limit": "Against 12 measured cases on GaN and SiC, ten of this method's conduction edges were within about 0.8 eV, as often high as low. MgO's was about 3 eV too low, and that of an oxide of Al and Ti 1.5 eV too high. So a change in the barrier for electrons between insulators was no better than predicting none.", "caveats": ["By our own rule, a cell is partly crystallised if its cations' strongest Bragg peak is over half a perfect crystal's. Glassy ones have 0.15 to 0.4 of it, and some lie between.", "The hybrid's gaps of these glasses can miss those of real films by about 2 eV either way. Silica's is 9.9 eV against a measured 8.9 (Afanas'ev and Stesmans, 2000), and MgO's barriers on GaN are 2.3 eV for holes and 0.1 for electrons, against a measured 1.2 and 2.8 (Supardan and colleagues, 2019)."], "quench_ps": 13.8, "partly_crystallised": false, "density_g_cm3": 2.399, "optical_permittivity_zz": 2.699, "gap_ev": {"r2scan": 4.114, "hse06": 5.327, "dielectric_dependent_pbe0": 7.306, "dielectric_dependent_pbe0_with_vibrations": 6.796}, "cations": {"Si": {"anions_around": 4.0, "median_bond_angstrom": 1.626}, "Ti": {"anions_around": 4.5, "median_bond_angstrom": 1.856}}, "largest_force_left_ev_angstrom": 0.049, "structure_from_learned_potential": {"lattice_angstrom": [[11.964, 0.0, 0.0], [0.0, 11.964, 0.0], [0.0, 0.0, 11.964]], "sites_fractional": [["N", 0.7399, 0.9582, 0.8593], ["O", 0.536, 0.2532, 0.6398], ["N", 0.4673, 0.4274, 0.507], ["O", 0.0751, 0.7737, 0.2257], ["O", 0.3891, 0.2108, 0.8483], ["O", 0.5538, 0.4831, 0.1436], ["O", 0.9544, 0.616, 0.1223], ["Ti", 0.9624, 0.0396, 0.5938], ["O", 0.5769, 0.2626, 0.3517], ["O", 0.5301, 0.6962, 0.1858], ["O", 0.8568, 0.2845, 0.1176], ["N", 0.6876, 0.7925, 0.6688], ["O", 0.2805, 0.3237, 0.6962], ["O", 0.2611, 0.6777, 0.2213], ["Si", 0.2233, 0.446, 0.9759], ["O", 0.1494, 0.7528, 0.0235], ["Si", 0.5425, 0.5212, 0.831], ["Si", 0.2947, 0.9863, 0.6031], ["O", 0.0087, 0.3563, 0.366], ["O", 0.3235, 0.0961, 0.6766], ["O", 0.2095, 0.2831, 0.1773], ["Ti", 0.0214, 0.2008, 0.3512], ["Ti", 0.4444, 0.3113, 0.3996], ["Si", 0.4998, 0.5558, 0.4519], ["Si", 0.6521, 0.1567, 0.3894], ["O", 0.8881, 0.4551, 0.9837], ["Si", 0.1877, 0.7721, 0.1518], ["O", 0.332, 0.0354, 0.3006], ["O", 0.8215, 0.9769, 0.6018], ["Si", 0.4534, 0.2019, 0.9664], ["Si", 0.2337, 0.2085, 0.07], ["Si", 0.0423, 0.7686, 0.936], ["O", 0.8805, 0.7568, 0.2864], ["O", 0.0384, 0.9085, 0.6251], ["O", 0.5838, 0.5334, 0.3495], ["O", 0.1838, 0.4673, 0.2913], ["Si", 0.754, 0.7279, 0.3162], ["O", 0.3816, 0.374, 0.2792], ["N", 0.4578, 0.4546, 0.7359], ["O", 0.6608, 0.8432, 0.0667], ["Ti", 0.8704, 0.2332, 0.7706], ["O", 0.168, 0.1742, 0.3528], ["Si", 0.7437, 0.4608, 0.7261], ["N", 0.9777, 0.2622, 0.9062], ["O", 0.726, 0.6225, 0.2314], ["Si", 0.535, 0.9712, 0.509], ["O", 0.3542, 0.8232, 0.3487], ["O", 0.9684, 0.1245, 0.2286], ["O", 0.0935, 0.8187, 0.8218], ["Si", 0.586, 0.8225, 0.1765], ["Si", 0.0725, 0.4745, 0.3727], ["Si", 0.8757, 0.3188, 0.9882], ["Si", 0.703, 0.6935, 0.7696], ["O", 0.7402, 0.7055, 0.4494], ["O", 0.3576, 0.16, 0.0572], ["O", 0.2684, 0.5427, 0.6367], ["O", 0.6593, 0.4494, 0.8355], ["Si", 0.2695, 0.4022, 0.2116], ["O", 0.6729, 0.8308, 0.281], ["O", 0.1715, 0.167, 0.8058], ["Si", 0.271, 0.1048, 0.4], ["Si", 0.3144, 0.4532, 0.7278], ["O", 0.5892, 0.0319, 0.6231], ["O", 0.4774, 0.532, 0.9478], ["O", 0.1057, 0.5067, 0.5012], ["O", 0.3616, 0.1943, 0.4479], ["Si", 0.5303, 0.3905, 0.6286], ["Si", 0.1203, 0.8254, 0.6891], ["O", 0.4825, 0.9103, 0.1897], ["O", 0.4086, 0.9498, 0.5423], ["O", 0.9397, 0.8423, 0.9857], ["O", 0.5525, 0.6434, 0.5415], ["O", 0.5884, 0.8532, 0.4845], ["Ti", 0.705, 0.1077, 0.9132], ["O", 0.6588, 0.4328, 0.6226], ["Si", 0.1762, 0.6083, 0.5585], ["O", 0.5773, 0.6465, 0.7958], ["Ti", 0.8326, 0.1433, 0.1699], ["N", 0.9655, 0.145, 0.699], ["O", 0.2153, 0.6862, 0.4529], ["Ti", 0.7826, 0.8581, 0.9702], ["O", 0.3942, 0.606, 0.3852], ["O", 0.9961, 0.6417, 0.9108], ["O", 0.9701, 0.1203, 0.4616], ["O", 0.1348, 0.13, 0.0224], ["O", 0.1046, 0.4888, 0.0198], ["Si", 0.9793, 0.6793, 0.2396], ["O", 0.2606, 0.4828, 0.852], ["N", 0.7207, 0.1451, 0.7467], ["Si", 0.2928, 0.2005, 0.754], ["O", 0.245, 0.8825, 0.6724], ["Si", 0.646, 0.7449, 0.5402], ["O", 0.7416, 0.1343, 0.2933], ["O", 0.8472, 0.3772, 0.719], ["O", 0.7028, 0.1837, 0.5137], ["O", 0.2044, 0.305, 0.9647], ["O", 0.7723, 0.2579, 0.9207], ["Si", 0.3037, 0.6974, 0.3509], ["Si", 0.4616, 0.4486, 0.0519], ["Si", 0.6408, 0.1654, 0.6342], ["Si", 0.9818, 0.5496, 0.0082], ["O", 0.7789, 0.5912, 0.7194], ["Si", 0.5962, 0.5823, 0.2241], ["O", 0.2178, 0.0273, 0.4989], ["N", 0.3185, 0.4555, 0.084], ["O", 0.7861, 0.0636, 0.0482], ["O", 0.1161, 0.6975, 0.6406], ["O", 0.7606, 0.7357, 0.8844], ["O", 0.5644, 0.053, 0.4069], ["Ti", 0.7195, 0.9535, 0.7032], ["Si", 0.3601, 0.9146, 0.248], ["O", 0.5587, 0.1202, 0.9563], ["O", 0.4921, 0.3232, 0.0107], ["Si", 0.1019, 0.2084, 0.9121], ["O", 0.2618, 0.8857, 0.1579], ["O", 0.003, 0.581, 0.3283]]}, "structure_after_r2scan": {"lattice_angstrom": [[12.238, -0.138, 0.085], [-0.138, 11.744, -0.183], [0.085, -0.183, 11.957]], "sites_fractional": [["N", 0.7451, 0.9699, 0.8528], ["O", 0.5312, 0.2537, 0.6382], ["N", 0.4641, 0.4271, 0.5057], ["O", 0.0808, 0.7799, 0.2421], ["O", 0.3816, 0.2108, 0.8412], ["O", 0.5534, 0.4779, 0.1415], ["O", 0.9661, 0.6165, 0.1341], ["Ti", 0.9573, 0.0337, 0.5931], ["O", 0.5696, 0.2597, 0.3535], ["O", 0.5403, 0.6947, 0.1846], ["O", 0.8606, 0.2801, 0.1229], ["N", 0.6851, 0.795, 0.6672], ["O", 0.2809, 0.3294, 0.6937], ["O", 0.2563, 0.6767, 0.2255], ["Si", 0.2266, 0.45, 0.9772], ["O", 0.1417, 0.763, 0.0341], ["Si", 0.5434, 0.5258, 0.8328], ["Si", 0.2923, 0.9818, 0.5978], ["O", 0.0212, 0.346, 0.365], ["O", 0.3162, 0.1005, 0.6649], ["O", 0.2092, 0.2793, 0.1733], ["Ti", 0.0256, 0.1865, 0.3458], ["Ti", 0.4377, 0.3088, 0.396], ["Si", 0.4957, 0.5557, 0.4487], ["Si", 0.644, 0.1561, 0.3908], ["O", 0.8962, 0.4546, 0.9936], ["Si", 0.188, 0.7756, 0.1606], ["O", 0.3496, 0.0364, 0.3], ["O", 0.8164, 0.9768, 0.5912], ["Si", 0.4457, 0.1977, 0.9567], ["Si", 0.2301, 0.205, 0.0617], ["Si", 0.0402, 0.7769, 0.9447], ["O", 0.8859, 0.7505, 0.2998], ["O", 0.0318, 0.9068, 0.636], ["O", 0.5812, 0.5339, 0.3476], ["O", 0.1901, 0.4658, 0.2927], ["Si", 0.7582, 0.7253, 0.3164], ["O", 0.3823, 0.3703, 0.2742], ["N", 0.4587, 0.4617, 0.7347], ["O", 0.6681, 0.8459, 0.0642], ["Ti", 0.8655, 0.237, 0.7722], ["O", 0.1651, 0.1439, 0.3319], ["Si", 0.7384, 0.4624, 0.7232], ["N", 0.9758, 0.2596, 0.9062], ["O", 0.7285, 0.6169, 0.2299], ["Si", 0.5308, 0.9677, 0.5131], ["O", 0.3647, 0.8212, 0.3474], ["O", 0.956, 0.1108, 0.2289], ["O", 0.0935, 0.8228, 0.8295], ["Si", 0.5973, 0.8228, 0.1759], ["Si", 0.0814, 0.4694, 0.3754], ["Si", 0.88, 0.3164, 0.9948], ["Si", 0.7047, 0.7008, 0.7699], ["O", 0.7351, 0.7031, 0.4479], ["O", 0.3499, 0.1546, 0.0458], ["O", 0.2728, 0.551, 0.6419], ["O", 0.655, 0.4508, 0.8327], ["Si", 0.2726, 0.3994, 0.2103], ["O", 0.6857, 0.8314, 0.2774], ["O", 0.1657, 0.1714, 0.7967], ["Si", 0.2698, 0.0968, 0.3918], ["Si", 0.3182, 0.4606, 0.7291], ["O", 0.5871, 0.0317, 0.6257], ["O", 0.4788, 0.5346, 0.9503], ["O", 0.1165, 0.5019, 0.5039], ["O", 0.3431, 0.2011, 0.4465], ["Si", 0.5277, 0.3934, 0.6254], ["Si", 0.1158, 0.8264, 0.6956], ["O", 0.4948, 0.9089, 0.1907], ["O", 0.4087, 0.9398, 0.5506], ["O", 0.9399, 0.8552, 0.9905], ["O", 0.5474, 0.6442, 0.5419], ["O", 0.5888, 0.8522, 0.4828], ["Ti", 0.6978, 0.1141, 0.9102], ["O", 0.6556, 0.4334, 0.6194], ["Si", 0.1818, 0.6095, 0.5631], ["O", 0.5829, 0.6539, 0.8057], ["Ti", 0.8258, 0.1378, 0.1721], ["N", 0.9545, 0.1452, 0.6973], ["O", 0.2239, 0.6894, 0.4601], ["Ti", 0.7878, 0.8754, 0.9705], ["O", 0.3933, 0.6019, 0.3811], ["O", 0.994, 0.6463, 0.9209], ["O", 0.9799, 0.1128, 0.4624], ["O", 0.1305, 0.127, 0.0124], ["O", 0.1107, 0.4955, 0.0195], ["Si", 0.9882, 0.6793, 0.2541], ["O", 0.2666, 0.489, 0.8554], ["N", 0.7145, 0.154, 0.7464], ["Si", 0.2873, 0.2044, 0.7478], ["O", 0.2371, 0.8847, 0.6728], ["Si", 0.643, 0.7446, 0.5389], ["O", 0.732, 0.1315, 0.2934], ["O", 0.84, 0.3793, 0.7176], ["O", 0.6972, 0.1859, 0.5135], ["O", 0.2018, 0.3064, 0.9623], ["O", 0.7745, 0.2604, 0.9268], ["Si", 0.3063, 0.696, 0.3525], ["Si", 0.4602, 0.4481, 0.0506], ["Si", 0.6361, 0.1694, 0.6347], ["Si", 0.9891, 0.5522, 0.0159], ["O", 0.7757, 0.5949, 0.7182], ["Si", 0.5997, 0.579, 0.2227], ["O", 0.2239, 0.0118, 0.4877], ["N", 0.3201, 0.4562, 0.0845], ["O", 0.7779, 0.0601, 0.0464], ["O", 0.1136, 0.6957, 0.6443], ["O", 0.7685, 0.7511, 0.8784], ["O", 0.5558, 0.0515, 0.412], ["Ti", 0.7186, 0.9581, 0.6986], ["Si", 0.3737, 0.9117, 0.2472], ["O", 0.5494, 0.1168, 0.9434], ["O", 0.4866, 0.3207, 0.0045], ["Si", 0.0983, 0.2088, 0.9069], ["O", 0.2736, 0.8833, 0.1611], ["O", 0.0132, 0.5779, 0.3374]]}, "run_times": ["r²SCAN and HSE06 on the channel's crystal in our DFT code (8 atoms): 8 s on 16 vCPUs (Intel Xeon).", "melt, quench and vibrations of the glass with PET-MAD, 6 runs (116 atoms): 2,561 to 2,648 s each on 4 vCPUs (AMD EPYC).", "r²SCAN relaxation of the glass in our DFT code, 6 runs (116 atoms): 139 to 370 s each on 16 vCPUs (Intel Xeon).", "levels of the glass in our DFT code, once with HSE06 and twice with dielectric-dependent PBE0, 6 runs (116 atoms): 276 to 743 s each on 16 vCPUs (Intel Xeon).", "melt and quench of the insulator on the channel with PET-MAD, 10 runs (281 atoms): 1,237 to 2,406 s each on 16 vCPUs (AMD EPYC).", "r²SCAN relaxation of the stack in our DFT code, 10 runs (377 atoms): 210 to 534 s each on 16 vCPUs (Intel Xeon)."]}